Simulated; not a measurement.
{"formula": "C2H5AgN2O5", "space_group": "P2_1", "property": "Bader charges", "method": {"name": "r²SCAN+rVV10, with Bader's analysis of the density", "program": "our DFT code", "known_error": "In our tests on over 100 crystals, our DFT code's and VASP's mean charges of an element differed by 0.01 e in the median, and by about 0.3 e at most, in perchlorates, where our DFT code's match a calculation with all the electrons."}, "notes": ["Sites are numbered by element in the order of the structure's list, and are given only where an element's atoms differ by 0.05 e or more.", "A Bader charge is not an oxidation state: in a salt it's usually smaller, and in an alloy it also counts how the atoms share the space.", "Our own script averages the atoms' charges, and gives any maximum of the density on a bond between two like atoms of a non-metal or metalloid to those atoms.", "The remaining notes are on the crystal's structure and ground state.", "r²SCAN+rVV10 puts Cu's and Ag's filled d levels too high, so such a compound's gap is typically 0.8 to 1.5 eV too narrow, and can close."], "values": {"mean_charges_e": {"Ag": 0.69, "C": 1.01, "O": -0.84, "N": -0.13, "H": 0.35}, "charges_of_unlike_sites_e": {"C1": 1.72, "C2": 1.72, "C3": 0.29, "C4": 0.29, "O1": -0.59, "O2": -0.59, "O3": -1.23, "O4": -1.23, "O5": -0.58, "O6": -0.56, "O7": -0.6, "O8": -0.58, "O9": -1.24, "O10": -1.24, "N1": 0.89, "N2": 0.89, "N3": -1.15, "N4": -1.14, "H1": 0.5, "H2": 0.51, "H3": 0.5, "H4": 0.1, "H5": 0.5, "H6": 0.13, "H7": 0.1, "H8": 0.13, "H9": 0.51, "H10": 0.52}, "mean_basin_volumes_Å3": {"Ag": 18.9, "C": 5.9, "O": 14.1, "N": 8.8, "H": 3.4}}, "structure": {"cell": {"a": 5.505, "b": 19.088, "c": 5.25, "beta": 99.97}, "sites": [["Ag", "2a", 0.1494, 0, 0.0994], ["Ag", "2a", 0.1959, 0.5343, 0.607], ["C", "2a", 0.3162, 0.09, 0.6126], ["C", "2a", 0.363, 0.4442, 0.1197], ["C", "2a", 0.4453, 0.9025, 0.7026], ["C", "2a", 0.4908, 0.6311, 0.2088], ["O", "2a", 0.0026, 0.8799, 0.3298], ["O", "2a", 0.0485, 0.6568, 0.8283], ["O", "2a", 0.109, 0.0815, 0.6768], ["O", "2a", 0.1557, 0.4529, 0.1838], ["O", "2a", 0.1627, 0.2285, 0.4452], ["O", "2a", 0.1768, 0.8066, 0.1023], ["O", "2a", 0.2235, 0.3114, 0.9428], ["O", "2a", 0.2384, 0.7296, 0.6143], ["O", "2a", 0.3852, 0.0642, 0.4148], ["O", "2a", 0.4327, 0.4706, 0.9233], ["N", "2a", -0.0138, 0.832, 0.1627], ["N", "2a", 0.0406, 0.7056, 0.6655], ["N", "2a", 0.4019, 0.1747, 0.9755], ["N", "2a", 0.4448, 0.3564, 0.473], ["H", "2a", 0.2649, 0.1496, 0.0525], ["H", "2a", 0.3094, 0.3809, 0.5549], ["H", "2a", 0.3187, 0.2191, 0.8891], ["H", "2a", 0.3209, 0.9392, 0.5852], ["H", "2a", 0.3579, 0.3144, 0.3743], ["H", "2a", 0.336, 0.8708, 0.8129], ["H", "2a", 0.3616, 0.5942, 0.0993], ["H", "2a", 0.3866, 0.6645, 0.3193], ["H", "2a", 0.4208, 0.8377, 0.3795], ["H", "2a", 0.4632, 0.6913, 0.8728]], "relaxed_in": "r²SCAN+rVV10", "starting_structure": "a measured one from the Crystallography Open Database"}, "ground_state": {"method": "r²SCAN+rVV10", "program": "our DFT code", "energy_above_hull_meV_per_atom": 376, "magnetic_order": "none"}, "run_times": {"this_property": ["Our DFT code, r²SCAN+rVV10 single point with Bader charges (60 atoms, 70 k-points): 40 s on 16 vCPUs (AMD EPYC)."]}}